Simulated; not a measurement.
{"formula": "AuAlSn", "space_group": "P4/nmm", "property": "plasma frequency and Fermi velocity", "method": {"name": "r²SCAN", "program": "The DFT code and BoltzTraP2 26.3.1", "known_error": "In our tests on 28 metals, its plasma frequencies missed the measured ones by 13% in the median and were mostly too high, most of all in the magnets Fe and FeSn, at 1.7 and 2.6 times the measured."}, "notes": ["BoltzTraP2 interpolated the bands from 390 irreducible k-points. The sums over the Fermi surface are at 300 K, without spin–orbit coupling. The plasma frequency is Drude's, unscreened. All electrons are taken to have one mean free path λ, which isn't calculated. Correlations that make electrons heavier are left out.", "The remaining notes are on the crystal's structure and ground state.", "r²SCAN puts grey tin, the reference for Sn, about 0.1 eV per atom too far below white tin, the metal (against the real difference in Mehl et al., arXiv:2010.07168). So a metal's formation energy can be about 0.1 eV too high for each Sn atom, as our fit to measured intermetallics also finds, with a wide scatter. That changes its energy above the hull only where elemental Sn is a competing phase."], "values": {"plasma_frequency_eV": 7.98, "rms_fermi_velocity_1e5_m_per_s": 12.7, "resistivity_times_mean_free_path_1e-16_ohm_m2": 10.3, "lowest_plasma_frequency_eV": 5.86, "highest_plasma_frequency_eV": 8.85, "resistivity_times_mean_free_path_along_best_axis_1e-16_ohm_m2": 8.71, "resistivity_times_mean_free_path_along_worst_axis_1e-16_ohm_m2": 16.3}, "structure": {"origin_choice": 2, "cell": {"a": 4.142, "c": 7.02}, "sites": [["Au", "2c", 0.25, 0.25, 0.2262], ["Al", "2a", 0.75, 0.25, 0], ["Sn", "2c", 0.25, 0.25, 0.6334]], "relaxed_in": "r²SCAN", "starting_structure": "a calculated one from the Alexandria database"}, "ground_state": {"method": "r²SCAN", "program": "dft", "energy_above_hull_meV_per_atom": 110, "magnetic_order": "none"}, "notes_on_the_results": {"notes": ["The plasma frequency is 8.85 eV in the ab plane and 5.86 along c, with a root mean square of 7.98. On their own k-mesh, these sums have 0.31 states per eV and atom at the Fermi level.", "The resistivity times λ is 8.71 × 10⁻¹⁶ Ω m² in the ab plane and 16.3 along c, with a harmonic mean of 10.3."]}, "run_times": {"this_property": ["r²SCAN single point with band energies, 2 runs (6 atoms, 384 k-points): 13 s (bands at 75 k-points) and 14 s (bands at 168 k-points) on 4 vCPUs (Intel Xeon).", "r²SCAN single point with band energies, 3 runs (6 atoms, 384 k-points): from 8 s to 9 s (both of those: bands at 320 k-points) on 16 vCPUs (Intel Xeon), summing to 25 s.", "BoltzTraP2, band interpolation and Boltzmann transport, 3 runs (6 atoms): from 11 s (4 bands, 168 irreducible k-points) to 16 s (6 bands, 75 irreducible k-points) on 4 vCPUs (Intel Xeon), summing to 41 s.", "Together these used 11 vCPU-minutes."]}}